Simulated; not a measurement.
{"formula": "C4H14ClErO9", "space_group": "C2/c", "property": "relaxed structure and formation energy", "method": {"name": "r²SCAN+rVV10", "program": "our DFT code", "known_error": "On molecular and organic crystals with hydrogen in our tests, none with a Hubbard U, it put 14 formation energies 0.1 eV per atom below their measured enthalpies, and made volumes 5% too small, on average. Its competing phases and elements may have used any of our builds. Put on one zero, their energies agreed within 0.13 meV per atom in nine of ten, but about one magnetic run in fifty ended in another state."}, "notes": ["The hull is built from a list of measured and predicted phases of these elements, in the same method. Most of those were relaxed by a learned potential and then loosely by DFT, which in a few left the potential's cell as it was.", "The formation energy leaves out zero-point energy, which matters with so much hydrogen.", "The groups are judged by their atoms' distances, and leave out bonds to metals.", "A label such as H1 counts that element's sites, in the structure's order.", "Our list of phases has no other structure of this formula, so none was compared.", "Er is calculated as trivalent, with its 4f electrons held in the core, so their moment and levels are left out. Its PAW file is pslibrary's, regenerated with an added f projector that was set by agreement with VASP.", "Holding 4f in the core leaves false steps in formation energy from one lanthanide to the next. In our tests against measurement, and relative to La₂O₃, the sesquioxides in plain r²SCAN are bound too weakly by 0.4 eV for each Pr, 0.25 for Nd and 0.1 for Sm, and too strongly by up to 0.1 for Tb to Er and 0.2 for Tm. Gd's and Lu's, with 4f in the valence, are 0.15 and 0.2 too weak on that scale. The steps are smaller in alloys. The energy above the hull mostly cancels these steps. A frozen 4f shell overstates the lanthanides' contraction. In our r²SCAN tests against measured cells, insulators' volumes were typically 2% too large with Pr or Nd and 1 to 2% too small with Dy to Tm, against 0.5% too large with Y, La or Lu.", "The gap in r²SCAN+rVV10 is usually too narrow, but the 4f levels that are left out, above all Pr's and Tb's, can really lie inside a wide gap, and make the real one narrower still."], "structure": {"cell": {"a": 12.992, "b": 11.396, "c": 7.671, "beta": 109.88}, "sites": [["Er", "4e", 0, 0.0566, 0.25], ["H", "8f", 0.0554, 0.3095, 0.3354], ["H", "8f", 0.0973, 0.4948, 0.4216], ["H", "8f", 0.095, 0.4111, 0.5808], ["H", "8f", 0.1595, 0.1308, 0.5934], ["H", "8f", 0.1711, 0.2905, 0.1001], ["H", "8f", 0.2348, 0.1095, 0.474], ["H", "8f", 0.2303, 0.3193, 0.8201], ["C", "8f", 0.1351, 0.1335, 0.9481], ["C", "8f", 0.2164, 0.2237, 0.0538], ["O", "4e", 0, 0.2592, 0.25], ["O", "8f", 0.0701, 0.0885, 0.0212], ["O", "8f", 0.1319, 0.0967, 0.7915], ["O", "8f", 0.131, 0.4235, 0.4887], ["O", "8f", 0.1603, 0.1322, 0.4661], ["Cl", "4e", 0, 0.6273, 0.25]], "relaxed_in": "r²SCAN+rVV10", "before_relaxation": {"source": "a measured one from the Crystallography Open Database", "space_group": "C2/c", "cell": {"a": 13.047, "b": 11.689, "c": 7.824, "beta": 109.95}, "sites": [["Er", "4e", 0, 0.0554, 0.25], ["H", "8f", 0.047, 0.298, 0.315], ["H", "8f", 0.102, 0.479, 0.433], ["H", "8f", 0.105, 0.415, 0.57], ["H", "8f", 0.169, 0.126, 0.577], ["H", "8f", 0.1768, 0.2851, 0.0869], ["H", "8f", 0.22, 0.116, 0.468], ["H", "8f", 0.2344, 0.3095, 0.8364], ["C", "8f", 0.1357, 0.1338, 0.9504], ["C", "8f", 0.2164, 0.2242, 0.0525], ["O", "4e", 0, 0.2559, 0.25], ["O", "8f", 0.0729, 0.089, 0.027], ["O", "8f", 0.1311, 0.0985, 0.7967], ["O", "8f", 0.1308, 0.4217, 0.4887], ["O", "8f", 0.1597, 0.1303, 0.4687], ["Cl", "4e", 0, 0.6223, 0.25]]}}, "values": {"formation_energy_eV_per_atom": -1.199, "energy_above_hull_meV_per_atom": 39, "band_gap_eV": 5.66, "gap_is_direct": false, "least_direct_gap_eV": 5.72, "density_g_per_cm3": 2.54, "volume_Å3_per_atom": 9.21, "magnetic_order_without_4f_moments": "none", "covalent_groups_of_non_metals_per_formula_unit": {"H2O": 5, "C4H4O4": 1}, "dimensions_of_bonding": 3, "is_polar": false, "nearest_neighbours_Å": {"H–O": 0.98, "H–C": 1.09, "C–O": 1.26, "H–Cl": 2.12, "Er–O": 2.26}, "neighbours": {"Er": "9 O at 2.26 to 2.57 Å", "H1": "1 O at 0.98 Å, facing 1 O at 1.80 Å (O–H···O 167°)", "H2 and H3": "1 O at 0.98 Å, facing 1 Cl at 2.12 Å (O–H···Cl 169 to 172°)", "H4 and H6": "1 O at 0.98 Å, facing 1 O at 1.71 to 1.72 Å (O–H···O 164 to 174°)", "H5 and H7": "1 C at 1.09 to 1.10 Å", "C1": "2 O at 1.26 and 1.27 Å (118° apart) and 1 C at 1.50 Å", "C2": "2 H at 1.09 and 1.10 Å (106° apart) and 2 C at 1.50 and 1.51 Å (C–C–C 114°)", "O1 and O5": "2 H at 0.98 Å (106 to 108° apart) and 1 Er at 2.31 to 2.34 Å", "O2": "1 C at 1.27 Å and 2 Er at 2.26 and 2.57 Å", "O3": "1 C at 1.26 Å and 1 Er at 2.39 Å", "O4": "2 H at 0.98 Å (105° apart)", "Cl": "4 H at 2.12 Å"}, "shortest_distances_of_other_pairs_Å": {"Er–C": 2.88}, "lowest_mixture_of_other_formulas": [{"formula": "H2O", "space_group": "R-3", "share_of_atoms": 0.517, "formation_energy_eV_per_atom": -1.067, "structure_is_from": "the Materials Project"}, {"formula": "ErCl3·6H2O", "space_group": "P2/c", "share_of_atoms": 0.19, "formation_energy_eV_per_atom": -1.426, "structure_is_by_analogy": true}, {"formula": "Er(CO3)(OH)", "space_group": "P2_12_12_1", "share_of_atoms": 0.121, "formation_energy_eV_per_atom": -2.414, "structure_is_by_analogy": true}, {"formula": "C", "share_of_atoms": 0.121}, {"formula": "Er(OH)2Cl", "space_group": "P2_1/m", "share_of_atoms": 0.052, "formation_energy_eV_per_atom": -2.389, "structure_is_from": "the Materials Project"}], "energy_above_that_mixture_meV_per_atom": 39}, "measured": ["Measured at an unlisted temperature: a = 13.047 Å, b = 11.689 Å, c = 7.824 Å and β = 109.95° (Nika et al., Acta Crystallographica E, 2004; COD 2204850). The relaxed volume is 4.8% smaller. In the measured cell, the relaxed fractional coordinates put every atom but H within 0.06 Å of its measured place, and every H within 0.22 Å. A measured place of H is often rough, above all where it was found with X-rays, which hardly see H and put it too near the atom that it is bonded to.", "Measured: volume 9.67 Å³/atom (293 K, diffraction)."], "notes_on_the_results": {"notes": ["DFT reaches this structure both by itself and after a learned potential has taken the relaxation's first steps. No distortion of lower symmetry was looked for, except any that an order of spins or orbitals brings, so the crystal may be unstable against one.", "Through its 9 O, Er shares edges with 2 Er. That count leaves out C and Cl.", "The formation energy is relative to hcp Er (taken without spin, though weak 5d moments would lower that metal by about 20 meV per atom in r²SCAN with 4f frozen), H₂ molecules, graphite, O₂ molecules and Cl₂ molecules.", "The relaxed crystal is itself among the listed phases, and the Materials Project or the COD lists a sample in its space group.", "No moments survive from a start with parallel spins.", "The band gap is indirect, from the zone-boundary point k = (1, 0, 0) to Γ. The least direct gap lies at the zone-boundary point k = (1, 0, 0). Here k is in the reciprocal axes of the conventional cell."]}, "run_times": {"relaxation_and_ground_state": ["The learned potential PET-OMat, first guess at the structure, which DFT may not use (58 atoms): 23 s on 4 vCPUs (AMD EPYC).", "Our DFT code, r²SCAN+rVV10 single point, 2 runs (58 atoms, 18 k-points, spin-polarised): 12 to 20 s each on 16 vCPUs (AMD EPYC).", "Our DFT code, r²SCAN+rVV10 relaxation, 4 runs (58 atoms): from 11 s (12 k-points, 3 steps) to 36 s (18 k-points, 12 steps) on 16 vCPUs (AMD EPYC), summing to 96 s.", "Our DFT code, r²SCAN+rVV10 single point with band energies, 2 runs (58 atoms, 18 k-points): 10 s (bands at 11 k-points) and 25 s (bands at 68 k-points) on 16 vCPUs (AMD EPYC).", "Together these used 45 vCPU-minutes."]}}